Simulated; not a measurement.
{"material": "A free film of polar orthorhombic (Pca2₁) Hf0.5Zr0.5O2 with (100) faces, 6 layers of cations thick, in a 1×2 cell, at its crystal's own lattice, bare, doped with 1 × (2 La for Hf and 1 O vacancy) in the cell", "series": ["A free film of Hf0.5Zr0.5O2, 6 layers of cations thick, with 4 in each, at its crystal's own lattice, doped with 1 × (2 La for Hf and 1 O vacancy) in the cell. What changes is the phase and its face.", "A free film of a compound in the phase polar orthorhombic (Pca2₁) with (100) faces, 6 layers of cations thick, in a 1×2 cell, at its crystal's own lattice, bare, doped with 1 × (2 La for the host's cation and 1 O vacancy) in the cell. What changes is the compound.", "A free film of polar orthorhombic (Pca2₁) Hf0.5Zr0.5O2 with (100) faces, 6 layers of cations thick, in a 1×2 cell, at its crystal's own lattice, bare, doped with 1 × (a dopant's neutral group) in the cell. What changes is the dopant."], "method": "Plane-wave PAW DFT in VASP 6.6.1, with static nuclei and a 600 eV cutoff, on a neutral periodic film of Zr12Hf10La2O47 with 14 Å of vacuum and a dipole correction. It was cut from the crystal's r²SCAN+rVV10 structure (indexed on a cell of 5.248, 5.039 and 5.061 Å at 90.0°, 90.2° and 90.0°), with a face of 5.039 × 10.123 Å at 90.0°. Hf and Zr fill alternate planes, which cross the film. Energies are on a 2×1 k-mesh that is shifted off Γ. Levels are on a 2×1 one with Γ, which can miss a band's edge, and so are HSE06's energies, as differences from r²SCAN+rVV10's. One-shot HSE06 is HSE06's energy and levels on r²SCAN+rVV10's orbitals, without self-consistency. There is no vibrational energy, substrate or electrode. The cell has 24 cation sites, 4 in each layer, so the dopants aren't dilute. At each depth the learned potential PET-MAD, with an electrostatic term of ours, searched their sites and surroundings, from the undoped film's r²SCAN+rVV10 structure. The dopants stay in the named layers of cations, or for an anion beside them, and anything that only balances their charge may lie about a layer further. The middle is only 2 layers under a face's, so it isn't the bulk. It is both central layers, which dopants may share, so the sign of the vacuum's step there can depend on which the search took. A dopant may also take a Zr's place, and that Zr then takes a nearby Hf's in its layer. r²SCAN+rVV10 relaxed the lowest few, with every atom free and steps from PET-MAD, and the other functionals' values are single points on the lowest that keeps the phase, or failing that the lowest. For the solution energy the undoped film takes up 2 cations of hexagonal La2O3 and gives off 2 cations of monoclinic HfO2. By our own mark, a doped film keeps its phase if the bonds of the half of its cations that lie furthest from the dopants are, as vectors, within 0.16 Å of the undoped film's on average.", "known_errors": ["r²SCAN+rVV10's segregation energies, against 4 estimated from annealed surfaces (Y in ZrO2 and Al2O3, Ca in MgO and Mg in Al2O3): 143% off on average (our mark is 50%), and 3 are too large in size; 4 of 4 have the right sign. This missed our marks. Their trends across dopants, and the solution energies, are unchecked.", "The crystals' ionisation energies in HSE06, one-shot or self-consistent, against 9 from photoemission on oxides and GaN: 7% off on average (our mark is 10%), and 3 are too large in size; the changes between them are 71% off (mark 50%), and 24 of 27 go the right way. This missed our marks.", "A search with twice the effort, from another seed, found a lower form, by over 0.05 eV a cell, in 3 of 35 of the dopants' depths that keep their phase. The largest gain was 1.05 eV a cell, or 70% of their mean solution energy.", "In PBEsol, Quantum ESPRESSO's energies for each area differ from VASP's by 1.1% on average, in 82 of our bare films.", "On average over the 306 of our bare Hf0.5Zr0.5O2 films that had both, one-shot HSE06 differs from self-consistent HSE06 by 0.2% in the energy for each area, +0.05 eV (+0.6%) in the ionisation energy and +0.13 eV (+2.4%) in the gap.", "A dopant's own empty level may be further off. One-shot gaps are wider than self-consistent ones by 10% in TiO2, 32% in CeO2, and within 5% of them in our other compounds that had both.", "A doped film often has several nearly tied forms, and which is lowest can change the vacuum's step by 1 eV, or as much as its whole size."], "doubts": ["Some of these results are doubtful; see the notes after them."], "thickness_at_the_crystal's_density_nm": 1.57, "segregation_energy_eV_per_La": {"about": "The film's energy with the dopants there, over that with them in its middle.", "in the top layer": {"r²SCAN+rVV10": -1.349, "r²SCAN": -1.318, "PBEsol": -1.184, "LDA": -1.228, "one-shot HSE06": -1.288, "methods_agree_on_the_sign": "yes"}, "in the second layer": {"r²SCAN+rVV10": -0.66, "r²SCAN": -0.678, "PBEsol": -0.705, "LDA": -0.708, "one-shot HSE06": -0.794, "methods_agree_on_the_sign": "yes"}}, "about_the_edges": "Against the vacuum beside each face. The film's own edges are its last filled and first empty levels, wherever in the film they lie.", "the_undoped_film's_own_edges_eV": {"r²SCAN+rVV10": {"top": {"ionisation_energy": 7.39, "electron_affinity": 3.5}, "bottom": {"ionisation_energy": 7.58, "electron_affinity": 3.69}, "gap": 3.89}, "one-shot HSE06": {"top": {"ionisation_energy": 8.16, "electron_affinity": 3.04}, "bottom": {"ionisation_energy": 8.35, "electron_affinity": 3.23}, "gap": 5.12}}, "about_the_sites": "Coordinations are Hoppe's effective ones, with their weighted bond lengths, and charges are Bader's. A vacancy's place is the undoped film's O site that is left over when the others are paired with the doped film's anions. Those often move so that two or more sites share the vacancy, and another of them, a few Å away, could then as well have been given.", "with_the_dopants": {"in the top layer": {"search": "PET-MAD relaxed 807 starts, of which 223 left the phase, and r²SCAN+rVV10 relaxed 4. Of PET-MAD's starts, 11 came from the forms that like dopants or hosts take. The others ended -0.50 (out of the phase), -0.45 (out of the phase) and +0.00 eV from this one.", "r²SCAN+rVV10_change_in_the_bonds_far_from_them_A": 0.04, "that_change_in_each_layer_from_the_top_A": [0.97, 0.41, 0.16, 0.05, 0.03, 0.02], "solution_energy_eV_per_La": {"r²SCAN+rVV10": -0.474, "r²SCAN": -0.439, "PBEsol": -0.473, "LDA": -0.581, "one-shot HSE06": -0.436, "methods_agree_on_the_sign": "yes"}, "change_from_the_undoped_film_in_the_top's_vacuum_over_the_bottom's_eV": {"r²SCAN+rVV10": -1.91, "r²SCAN": -1.92, "PBEsol": -1.83, "LDA": -1.83}, "the_film's_own_edges_eV": {"r²SCAN+rVV10": {"top": {"ionisation_energy": 5.49, "electron_affinity": 1.81}, "bottom": {"ionisation_energy": 7.59, "electron_affinity": 3.91}, "gap": 3.67}, "one-shot HSE06": {"top": {"ionisation_energy": 6.26, "electron_affinity": 1.61}, "bottom": {"ionisation_energy": 8.36, "electron_affinity": 3.71}, "gap": 4.64}}, "r²SCAN+rVV10_sites": [{"what": "La", "depth_under_the_top_layer_A": 0.0, "coordination": 5.7, "bond_A": 2.414, "bader_charge_e": 2.15}, {"what": "La", "depth_under_the_top_layer_A": -0.52, "distances_to_those_before_A": [4.29], "coordination": 4.4, "bond_A": 2.344, "bader_charge_e": 2.12}, {"what": "O vacancy", "depth_under_the_top_layer_A": -0.93, "distances_to_those_before_A": [2.07, 2.65]}]}, "in the second layer": {"search": "PET-MAD relaxed 809 starts, of which 110 left the phase, and r²SCAN+rVV10 relaxed 4. Of PET-MAD's starts, 13 came from the forms that like dopants or hosts take. The others ended +1.06, +1.08 and +1.10 eV from this one.", "r²SCAN+rVV10_change_in_the_bonds_far_from_them_A": 0.03, "that_change_in_each_layer_from_the_top_A": [0.99, 0.57, 0.13, 0.04, 0.02, 0.01], "solution_energy_eV_per_La": {"r²SCAN+rVV10": 0.215, "r²SCAN": 0.201, "PBEsol": 0.006, "LDA": -0.061, "one-shot HSE06": 0.058, "methods_agree_on_the_sign": "no"}, "change_from_the_undoped_film_in_the_top's_vacuum_over_the_bottom's_eV": {"r²SCAN+rVV10": 0.0, "r²SCAN": 0.0, "PBEsol": 0.0, "LDA": 0.0}, "the_film's_own_edges_eV": {"r²SCAN+rVV10": {"top": {"ionisation_energy": 7.39, "electron_affinity": 3.47}, "bottom": {"ionisation_energy": 7.59, "electron_affinity": 3.66}, "gap": 3.92}, "one-shot HSE06": {"top": {"ionisation_energy": 8.17, "electron_affinity": 2.97}, "bottom": {"ionisation_energy": 8.36, "electron_affinity": 3.17}, "gap": 5.19}}, "r²SCAN+rVV10_sites": [{"what": "La", "depth_under_the_top_layer_A": 2.5, "coordination": 6.8, "bond_A": 2.406, "bader_charge_e": 2.19}, {"what": "La", "depth_under_the_top_layer_A": 2.6, "distances_to_those_before_A": [4.76], "coordination": 5.8, "bond_A": 2.392, "bader_charge_e": 2.14}, {"what": "O vacancy", "depth_under_the_top_layer_A": 1.2, "distances_to_those_before_A": [4.24, 2.29]}]}, "in the middle": {"search": "PET-MAD relaxed 880 starts, of which 466 left the phase, and r²SCAN+rVV10 relaxed 7. Of PET-MAD's starts, 15 came from the forms that like dopants or hosts take. DFT was given 1 of its starts since a like film or a separate search had ended in that form. The others ended -0.46 (out of the phase), -0.21 (out of the phase), +0.05, +0.06, +0.07 and +0.08 eV from this one.", "r²SCAN+rVV10_change_in_the_bonds_far_from_them_A": 0.1, "that_change_in_each_layer_from_the_top_A": [0.03, 0.05, 0.16, 0.57, 0.54, 0.22], "solution_energy_eV_per_La": {"r²SCAN+rVV10": 0.875, "r²SCAN": 0.879, "PBEsol": 0.71, "LDA": 0.647, "one-shot HSE06": 0.852, "methods_agree_on_the_sign": "yes"}, "change_from_the_undoped_film_in_the_top's_vacuum_over_the_bottom's_eV": {"r²SCAN+rVV10": 0.55, "r²SCAN": 0.55, "PBEsol": 0.49, "LDA": 0.5}, "the_film's_own_edges_eV": {"r²SCAN+rVV10": {"top": {"ionisation_energy": 7.64, "electron_affinity": 3.91}, "bottom": {"ionisation_energy": 7.28, "electron_affinity": 3.55}, "gap": 3.73}, "one-shot HSE06": {"top": {"ionisation_energy": 8.41, "electron_affinity": 3.46}, "bottom": {"ionisation_energy": 8.05, "electron_affinity": 3.1}, "gap": 4.95}}, "r²SCAN+rVV10_sites": [{"what": "La", "depth_under_the_top_layer_A": 8.0, "coordination": 7.3, "bond_A": 2.418, "bader_charge_e": 2.13}, {"what": "La", "depth_under_the_top_layer_A": 7.97, "distances_to_those_before_A": [5.03], "coordination": 7.2, "bond_A": 2.435, "bader_charge_e": 2.13}, {"what": "O vacancy", "depth_under_the_top_layer_A": 8.78, "distances_to_those_before_A": [4.63, 1.93]}]}}, "r²SCAN+rVV10_structure_with_the_dopants_in_the_top_layer": {"cell_A": [[5.039, 0.0, 0.0], [0.0, 10.123, 0.0], [0.0, 0.0, 29.6]], "fractional_positions": {"O": "0.8140 0.7720 0.7634; 0.3169 0.2713 0.7504; 0.3443 0.9452 0.7418; 0.8644 0.0932 0.7242; 0.9622 0.5476 0.7054; 0.4955 0.7540 0.6810; 0.9909 0.8038 0.6707; 0.5074 0.2414 0.6681; 0.5084 0.4897 0.6679; 0.0106 0.2594 0.6619; 0.5277 0.0010 0.6612; 0.0773 0.0258 0.6100; 0.0505 0.5391 0.6093; 0.5655 0.7272 0.5931; 0.5035 0.2354 0.5840; 0.5381 0.9835 0.5769; 0.4976 0.4753 0.5744; 0.0074 0.2594 0.5714; 0.0777 0.7845 0.5693; 0.9406 0.5239 0.5163; 0.9357 0.0234 0.5155; 0.4663 0.7229 0.5025; 0.4451 0.2230 0.4991; 0.4661 0.9736 0.4903; 0.4705 0.4742 0.4866; 0.9414 0.7695 0.4783; 0.9280 0.2715 0.4760; 0.0512 0.0212 0.4255; 0.0474 0.5204 0.4248; 0.5275 0.7236 0.4134; 0.5290 0.2227 0.4117; 0.5238 0.9739 0.3998; 0.5186 0.4739 0.3974; 0.0531 0.7681 0.3878; 0.0539 0.2672 0.3861; 0.9480 0.0136 0.3347; 0.9508 0.5123 0.3340; 0.4780 0.7207 0.3256; 0.4727 0.2209 0.3245; 0.4732 0.9717 0.3062; 0.4772 0.4709 0.3042; 0.9575 0.7544 0.2984; 0.9517 0.2555 0.2967; 0.9915 0.9857 0.2426; 0.9946 0.4876 0.2419; 0.4910 0.7202 0.2375; 0.4866 0.2166 0.2366", "La": "0.2174 0.6997 0.7406; 0.7495 0.3489 0.7230", "Zr": "0.7186 0.9057 0.7182; 0.2584 0.1253 0.7101; 0.3053 0.8581 0.6260; 0.2868 0.3727 0.6256; 0.7364 0.8477 0.5365; 0.7163 0.3523 0.5326; 0.2619 0.8491 0.4465; 0.2577 0.3477 0.4445; 0.7351 0.8488 0.3566; 0.7326 0.3483 0.3555; 0.2497 0.8479 0.2677; 0.2494 0.3472 0.2667", "Hf": "0.7723 0.6277 0.6493; 0.7544 0.1358 0.6244; 0.2502 0.6091 0.5475; 0.2542 0.1013 0.5458; 0.7331 0.6007 0.4563; 0.7277 0.0986 0.4561; 0.2579 0.0991 0.3662; 0.2535 0.6006 0.3661; 0.7334 0.1028 0.2746; 0.7375 0.6029 0.2746"}}, "notes_on_the_results": {"doubts": ["The film with the dopants in the top layer is only metastable. Another, in which the bonds far from them change by 0.40 Å, lies 0.50 eV a cell lower in r²SCAN+rVV10. No barrier towards the lower film was calculated, so this one may only rest on a shoulder on the way there.", "With the host's own atoms put back, the film with the dopants in the second layer relaxes in PET-MAD to 1.64 eV over the undoped film, so its values probably include a lasting rearrangement of the host.", "The film with the dopants in the middle is only metastable. Another, in which the bonds far from them change by 0.35 Å, lies 0.46 eV a cell lower in r²SCAN+rVV10. No barrier towards the lower film was calculated, so this one may only rest on a shoulder on the way there.", "The undoped film may have such a lower form too, whether or not its own record has found one, so this doesn't show that the dopants cause it."]}, "run_times": ["a crystal's r²SCAN+rVV10 relaxation in VASP, with steps from PET-MAD, 2 runs (12 atoms): 281 to 473 s each on 16 vCPUs (AMD EPYC, Intel Xeon).", "a search of the faces with the learned potential PET-MAD, 4 runs (36 to 72 atoms): 195 to 496 s each on 16 vCPUs (AMD EPYC, Intel Xeon).", "a film's r²SCAN+rVV10 relaxation in VASP, with steps from PET-MAD, 31 runs (36 to 72 atoms): 745 to 4,267 s each on 16 vCPUs (AMD EPYC, Intel Xeon).", "a search of the dopants' sites with the learned potential PET-MAD, 12 runs (71 atoms): 328 to 756 s each on 32 vCPUs (AMD EPYC, Intel Xeon).", "a search of the dopants' sites with the learned potential PET-MAD, 9 runs (71 atoms): 28 to 160 s each on 8 vCPUs (AMD EPYC, Intel Xeon).", "a film's single points in VASP, in r²SCAN+rVV10, r²SCAN, PBEsol and the LDA, with Bader's charges by critic2, 4 runs (71 to 72 atoms): 1,267 to 2,636 s each on 16 vCPUs (AMD EPYC).", "a film's one-shot HSE06 single point in VASP, after one in r²SCAN+rVV10, 4 runs (71 to 72 atoms): 816 to 1,586 s each on 16 vCPUs (AMD EPYC, Intel Xeon).", "a crystal's single points in VASP, in r²SCAN+rVV10, r²SCAN, PBEsol and the LDA, with Bader's charges by critic2, 2 runs (5 to 24 atoms): 186 to 302 s each on 8 vCPUs (AMD EPYC).", "a crystal's one-shot HSE06 single point in VASP, after one in r²SCAN+rVV10 (24 atoms): 170 s on 16 vCPUs (AMD EPYC).", "a crystal's r²SCAN+rVV10 relaxation in VASP, with steps from PET-MAD (5 atoms): 461 s on 8 vCPUs (AMD EPYC).", "a crystal's one-shot HSE06 single point in VASP, after one in r²SCAN+rVV10, 2 runs (5 to 12 atoms): 135 to 155 s each on 8 vCPUs (AMD EPYC).", "a crystal's single points in VASP, in r²SCAN+rVV10, r²SCAN, PBEsol and the LDA, with Bader's charges by critic2 (12 atoms): 176 s on 16 vCPUs (AMD EPYC)."]}